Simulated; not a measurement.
{"formula": "Y4P3", "space_group": "R-3m", "property": "plasma frequency and Fermi velocity", "method": {"name": "r²SCAN+rVV10", "program": "The DFT code and BoltzTraP2 26.3.1", "known_error": "In our tests on 28 metals, its plasma frequencies missed the measured ones by 13% in the median and were mostly too high, most of all in the magnets Fe and FeSn, at 1.7 and 2.6 times the measured."}, "notes": ["BoltzTraP2 interpolated the bands from 338 irreducible k-points. The sums over the Fermi surface are at 300 K, without spin–orbit coupling. The plasma frequency is Drude's, unscreened. All electrons are taken to have one mean free path λ, which isn't calculated. Correlations that make electrons heavier are left out."], "values": {"plasma_frequency_eV": 2.46, "rms_fermi_velocity_1e5_m_per_s": 4.56, "resistivity_times_mean_free_path_1e-16_ohm_m2": 38.3, "lowest_plasma_frequency_eV": 1.11, "highest_plasma_frequency_eV": 2.91, "resistivity_times_mean_free_path_along_best_axis_1e-16_ohm_m2": 27.3, "resistivity_times_mean_free_path_along_worst_axis_1e-16_ohm_m2": 191}, "structure": {"cell": {"a": 3.987, "c": 38.052}, "sites": [["Y", "6c", 0, 0, 0.1251], ["Y", "6c", 0, 0, 0.3749], ["P", "3a", 0, 0, 0], ["P", "6c", 0, 0, 0.247]], "relaxed_in": "r²SCAN+rVV10", "starting_structure": "a calculated one from the Alexandria database"}, "ground_state": {"method": "r²SCAN+rVV10", "program": "dft", "energy_above_hull_meV_per_atom": 26, "magnetic_order": "none"}, "notes_on_the_results": {"notes": ["The plasma frequency is 2.91 eV in the ab plane and 1.11 along c, with a root mean square of 2.46. On their own k-mesh, these sums have 0.28 states per eV and atom at the Fermi level.", "The resistivity times λ is 27.3 × 10⁻¹⁶ Ω m² in the ab plane and 191 along c, with a harmonic mean of 38.3."]}, "run_times": {"this_property": ["r²SCAN+rVV10 single point with band energies (7 atoms, 256 k-points, bands at 49 k-points): 10 s on 4 vCPUs (AMD EPYC).", "r²SCAN+rVV10 single point with band energies, 4 runs (7 atoms, 256 k-points): from 6 s (bands at 140 k-points) to 13 s (bands at 320 k-points) on 16 vCPUs (AMD EPYC), summing to 38 s.", "BoltzTraP2, band interpolation and Boltzmann transport, 3 runs (7 atoms, 3 bands): from 3 s (49 irreducible k-points) to 3 s (338 irreducible k-points) on 4 vCPUs (Intel Xeon), summing to 9 s.", "Together these used 11 vCPU-minutes."]}}